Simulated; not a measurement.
{"formula": "BaCo3(P2O7)2", "space_group": "P2_1/c", "property": "surface energy and band edges", "of": {"face": "(0 1 0)", "termination": "O (out of CoO2), with PO at 1.32 Å, O at 1.63 Å, CoO (out of CoO2) at 1.91 Å and O at 2.06 Å beneath it as cut"}, "method": {"name": "r²SCAN+U (U = 2.3 eV on Co) on a slab", "program": "dft"}, "notes": ["The cut isn't flat, but goes round some atoms.", "The cut breaks 8.9 Co–O (2.08 to 2.34 Å) and 5.9 Ba–O (2.72 to 2.80 Å) bonds per nm², for the two new faces together.", "In the slab, the orbitals that have a U started from the crystal's own filling. The free atoms were slightly shaken. The outer ions' other fillings weren't searched, and one may lie lower.", "The slab is bare and stoichiometric. A learned potential (PET-OMat) chose its cut and starting positions, from which r²SCAN+U relaxed it.", "The remaining notes are on the crystal's structure and ground state.", "In our tests on oxides, the gap in r²SCAN with a U missed measured ones by 0.5 eV on average, and was about as often too wide as too narrow.", "r²SCAN+U can choose the wrong magnetic order, or give one to a crystal that really has none."], "caution": "Some of these results are doubtful; see the notes after them.", "values": {"surface_energy_J_per_m2": null, "ionisation_energy_eV": null, "electron_affinity_eV": null}, "structure": {"cell": {"a": 7.598, "b": 7.847, "c": 9.68, "beta": 112.83}, "sites": [["Ba", "2a", 0, 0, 0], ["Co", "2b", 0.5, 0, 0], ["Co", "4e", 0.3158, 0.123, 0.4739], ["P", "4e", 0.1103, 0.0478, 0.6991], ["P", "4e", 0.3996, 0.703, 0.1964], ["O", "4e", 0.0897, 0.5076, 0.8105], ["O", "4e", 0.1265, 0.165, 0.5812], ["O", "4e", 0.1926, 0.6358, 0.1792], ["O", "4e", 0.2343, 0.1106, 0.8586], ["O", "4e", 0.361, 0.6268, 0.6176], ["O", "4e", 0.4784, 0.5765, 0.1149], ["O", "4e", 0.49, 0.2078, 0.134]], "relaxed_in": "r²SCAN+U (U = 2.3 eV on Co)", "starting_structure": "a measured one from the Crystallography Open Database", "slab": {"atoms": 88, "thickness_A": 15.7, "surface_cell": {"a": 7.6, "b": 9.68, "gamma": 67.2}}}, "ground_state": {"method": "r²SCAN+U", "program": "dft", "energy_above_hull_meV_per_atom": 0, "magnetic_order": "antiferromagnetic"}, "notes_on_the_results": {"notes": ["The slab, or the cell that it's set against, may not have kept the crystal's state of spins and orbitals. So its figures are unreliable, and none is given as a value."], "on_the_method": {"known_error": "None applies, since it gives no value."}}, "run_times": {"this_property": ["The learned potential PET-OMat, first guess at the structure, which DFT may not use (44 atoms): 12 s on 4 vCPUs (Intel Xeon).", "The learned potential PET-OMat, screening and relaxations of candidate slabs, 4 runs: from 3.1 min (at most 96 atoms, 1 face) to 14 min (at most 200 atoms, 7 faces) on 16 vCPUs, summing to 29 min.", "r²SCAN+U relaxation in a fixed cell, 6 runs (spin-polarised): from 2.6 min (44 atoms, 3×3×3 k-mesh, 6 steps) to 23 min (88 atoms, 9 k-points, cell with vacuum, 30 steps) on 16 vCPUs (AMD EPYC), summing to 50 min.", "r²SCAN+U single point, 6 runs (spin-polarised): from 20 s (44 atoms, 3×3×3 k-mesh) to 2.5 min (88 atoms, 9 k-points, cell with vacuum) on 16 vCPUs, summing to 8.0 min.", "r²SCAN+U single point with band energies, 2 runs (44 atoms, bands at 1 k-point, spin-polarised): 10 s (12 k-points) and 22 s (20 k-points) on 16 vCPUs.", "HSE06 single point with band energies (44 atoms, 12 k-points, bands at 2 k-points, spin-polarised): 2.8 min on 16 vCPUs (AMD EPYC).", "Together these used 24 vCPU-hours.", "These runs were for 3 cuts of its faces together."]}}